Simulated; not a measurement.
{"formula": "CaIrZn3", "space_group": "P4/nmm", "property": "dilute substitutional solute", "of": {"solute": "V"}, "method": {"name": "r²SCAN supercell, relaxed in a fixed cell and corrected for its strain", "program": "dft", "known_error": "In pure non-magnetic metals, plain r²SCAN missed 22 measured heats of solution by 0.13 eV on average and up to 0.5, 32 changes of volume by 0.6 Å³ and up to 3.8, with transition metals' the worst, and 18 bindings with a vacancy by 0.07 eV and up to 0.2, and all three heats at saturation were 0.3 to 0.7 eV too high; no compound was checked."}, "notes": ["One atom of V took the place of one of Zn or Ir or Ca in a supercell of 60 atoms that repeats every 10.1 Å, and the atoms were relaxed in the fixed cell. Each of four unlike sites was calculated.", "An element's sites are numbered in the order in which the structure lists them.", "The values leave out spin–orbit coupling."], "values": {"replaces": "Zn", "site": ["Zn", "4e", 0, 0, 0.5], "heat_of_solution_from_its_element_eV": 0.6, "chemical_potential_of_the_replaced_atom_for_that_heat_from_its_element_eV": -0.19, "heat_of_solution_at_saturation_eV": 1.08, "change_of_volume_Å3_per_solute_atom": 0.9, "solute_moment_μB": 1.9}, "structure": {"origin_choice": 2, "cell": {"a": 6.128, "c": 5.12}, "sites": [["Ca", "2a", 0.75, 0.25, 0], ["Ir", "2c", 0.25, 0.25, 0.2792], ["Zn", "2c", 0.25, 0.25, 0.804], ["Zn", "4e", 0, 0, 0.5]], "relaxed_in": "r²SCAN", "starting_structure": "a calculated one from the Open Quantum Materials Database"}, "ground_state": {"method": "r²SCAN", "program": "dft", "energy_above_hull_meV_per_atom": 40, "magnetic_order": "none"}, "notes_on_the_results": {"notes": ["Its heat of solution on Zn2 is 0.60 eV, counted from bcc V (space group Im-3m). By these energies the host lies above a mixture of other phases, and so can't grow in equilibrium. The conditions that those would set stand in for its growth, with a chemical potential, counted from the element at 0 K, of −0.19 eV for Zn. The heat would be 0.77 eV on Zn1, 1.56 eV on Ir and 2.07 eV on Ca. At saturation the heat on Zn2 is 1.08 eV, with chemical potentials, counted from the elements at 0 K, of −0.48 eV for V and −0.19 eV for Zn, in equilibrium with solid CaZn₅ from the Materials Project, solid CaIrZn₂ (structure by analogy), solid Ca₂Ir₃Zn₁₄ from our own calculations and solid V₃Ir from the Materials Project. That heat depends on how stable solid CaIrZn₂ and solid Ca₂Ir₃Zn₁₄ really are, for which only a predicted structure was used. The higher the heat at saturation, the less dissolves. The host lies 40 meV per atom above its competing phases of other formulas, and is taken as level with them for the chemical potentials, which is a convention: setting them by the host and some of those phases could move a heat by many times that much.", "With the V on Zn2, relaxing moves the nearest atoms: 2 Ir by 0.04 Å inwards; 2 Zn by under 0.01 Å. The V stays on the site, and as nearest neighbours has 2 Ir at 2.41 Å and 2 Zn at 2.67 Å. By the cell's stress and the host's bulk modulus, each atom of V would swell the crystal by 0.9 Å³, or 5% of a mean atom's volume. The V has a moment of 1.91 μB. A real solute's may fluctuate or be screened, which this calculation can't show, and its size and heat depend on it. The cell has a net moment of 2.50 μB, along the solute's.", "On Zn1 the V would change the volume by +0.6 Å³, has a moment of 1.79 μB, and has 2 Ir at 2.35 to 2.59 Å and 4 Zn at 2.66 Å. On Ir it would change the volume by +4.2 Å³, has a moment of 2.51 μB, and has 6 Zn at 2.53 to 2.73 Å. On Ca it would change the volume by −8.0 Å³, ends 0.67 Å off the site, has a moment of 2.40 μB, and has 1 Ir at 2.57 Å and 3 Zn at 2.77 to 2.99 Å.", "No site between the atoms was calculated. Each cell was relaxed again after the V had been pushed 0.3 Å off its place, so that no symmetry could hold it. That gained no more than 0.02 eV. A lower form may still have been missed. Zero-point motion and the entropy of vibrations are left out."]}, "run_times": {"this_property": ["Choice of a supercell: 2 s on 16 vCPUs (AMD EPYC).", "r²SCAN single point, 3 runs (10 atoms, 864 k-points): 76 s to 2.3 min each on 4 vCPUs (Intel Xeon), summing to 5.4 min.", "r²SCAN single point, 8 runs (60 atoms, spin-polarised): from 98 s (16 k-points) to 12 min (144 k-points) on 16 vCPUs, summing to 39 min.", "r²SCAN relaxation in a fixed cell, 16 runs (60 atoms, 16 k-points): from 33 s (6 steps) to 4.7 min (spin-polarised, 5 steps) on 16 vCPUs, summing to 28 min.", "Together these used 18 vCPU-hours.", "Its runs, timed or not, include those on the perfect crystal, but not any shared ones behind its elements' energies and its competing phases."]}}